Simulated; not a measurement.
{"formula": "Cr5Co6Ru", "space_group": "Cmmm", "property": "relaxed structure and formation energy", "method": {"name": "r²SCAN", "program": "dft", "known_error": "On magnetic metals in our tests, it missed measured formation enthalpies by 0.08 eV per atom and volumes by 2% on average. Its competing phases and elements may have used any of our builds. Put on one zero, their energies agreed within 0.13 meV per atom in nine of ten, but about one magnetic run in fifty ended in another state."}, "notes": ["A learned potential took the relaxation's first steps, and DFT finished it. No distortion of lower symmetry was looked for, except any that an order of spins or orbitals brings, so the crystal may be unstable against one.", "The hull is built from a list of measured and predicted phases of these elements, in the same method. Most of those were relaxed by a learned potential and then loosely by DFT, which in a few left the potential's cell as it was.", "In our tests the cohesive energies of 22 transition metals missed by 0.4 eV per atom on average, and a compound carries its elements' errors in proportion.", "The states at the Fermi level are averaged over about 0.1 eV.", "A label such as Cr1 counts that element's sites, in the structure's order.", "Our list of phases has no other structure of this formula, so none was compared.", "r²SCAN puts the magnetic metals Cr, Fe and Co too low in energy beside many of their compounds, so one that has been made can seem unstable, most of all where that element is among its competing phases. In our tests, the formation energies of CoSb, Co₂P, Zr₂Co, HfCo₂, FeGe, FeSi and Cr₃Si lay about 0.1 to 0.2 eV per atom above measured ones, but those of Pt's alloys with Cr or Fe (CrPt₃, FePt, FePt₃ and Fe₃Pt) lay about as far below.", "The calculation leaves out spin–orbit coupling, which is strong on Ru, and can change or remove the moments, and with them the order and any gap.", "r²SCAN can give a metal moments that are too large, or that the real one lacks, and can choose the wrong order."], "caution": "Some of these results are doubtful; see the notes after them.", "values": {"formation_energy_eV_per_atom": 0.181, "energy_above_hull_meV_per_atom": 181, "cohesive_energy_eV_per_atom": 4.16, "band_gap_eV": 0.0, "states_at_fermi_level_per_eV_per_atom": 0.56, "unenhanced_sommerfeld_coefficient_mJ_per_K2_per_mol_of_atoms": 1.33, "density_g_per_cm3": 8.44, "volume_Å3_per_atom": 11.71, "magnetic_order": "ferromagnetic", "kind_of_order_is_decided_in_this_method": true, "net_moment_μB_per_formula_unit": 19.64, "dimensions_of_bonding": 3, "is_polar": false, "nearest_neighbours_Å": {"Cr–Co": 2.46, "Co–Ru": 2.48}, "neighbours": {"Cr1": "8 Co at 2.47 Å, 2 Ru at 2.86 Å and 4 Cr at 2.87 Å", "Cr2": "8 Co (2 at 2.46, 4 at 2.47 and 2 at 2.48 Å) and 6 Cr (2 at 2.84, 2 at 2.86 and 2 at 2.87 Å)", "Cr3": "8 Co (2 at 2.46, 4 at 2.49 and 2 at 2.51 Å), 4 Cr (2 at 2.82 and 2 at 2.86 Å) and 2 Ru at 2.89 Å", "Co1": "6 Cr (2 at 2.47, 2 at 2.48 and 2 at 2.51 Å), 2 Ru at 2.48 Å and 6 Co (1 at 2.84, 4 at 2.86 and 1 at 2.88 Å)", "Co2": "7 Cr (2 at 2.46, 3 at 2.47 and 2 at 2.49 Å), 1 Ru at 2.48 Å and 6 Co (1 at 2.83, 4 at 2.86 and 1 at 2.89 Å)", "Ru": "8 Co at 2.48 Å and 6 Cr (2 at 2.86 and 4 at 2.89 Å)"}, "lowest_mixture_of_other_formulas": [{"formula": "Co", "share_of_atoms": 0.5}, {"formula": "Cr", "share_of_atoms": 0.417}, {"formula": "Ru", "share_of_atoms": 0.083}], "energy_above_that_mixture_meV_per_atom": 181}, "structure": {"cell": {"a": 4.048, "b": 12.141, "c": 5.721}, "sites": [["Cr", "2a", 0, 0, 0], ["Cr", "4i", 0, 0.3323, 0], ["Cr", "4j", 0, 0.3306, 0.5], ["Co", "4l", 0, 0.5, 0.2483], ["Co", "8n", 0, 0.1666, 0.2477], ["Ru", "2d", 0, 0, 0.5]], "relaxed_in": "r²SCAN", "before_relaxation": {"source": "a calculated one from the Alexandria database", "space_group": "P2/m", "cell": {"a": 4.368, "b": 4.982, "c": 6.131, "beta": 91.09}, "sites": [["Cr", "1a", 0, 0, 0], ["Cr", "2m", 0.3348, 0, 0.3357], ["Cr", "2n", 0.332, 0.5, 0.3351], ["Co", "2j", 0.5, 0.2476, 0], ["Co", "4o", 0.1718, 0.2493, 0.663], ["Ru", "1b", 0, 0.5, 0]]}}, "notes_on_the_results": {"notes": ["The crystal's relaxation moved far from the starting structure.", "The crystal's relaxation began in space group P2/m with 12 atoms in the primitive cell, and ended within 0.03 Å of the higher symmetry of space group Cmmm.", "The formation energy is relative to antiferromagnetic bcc Cr, ferromagnetic fcc Co (lower in r²SCAN than its usual form) and hcp Ru."]}, "run_times": {"relaxation_and_ground_state": ["The learned potential PET-OMat, first guess at the structure, which DFT may not use (12 atoms): 8 s on 4 vCPUs (AMD EPYC).", "r²SCAN single point (12 atoms, 72 k-points, spin-polarised): 14 min on 4 vCPUs (Intel Xeon).", "r²SCAN single point (12 atoms, 240 k-points, spin-polarised, light settings): 3.5 min on 16 vCPUs (AMD EPYC).", "r²SCAN relaxation, 14 runs: from 12 s (12 atoms, 256 k-points, 6 steps) to 2.1 min (12 atoms, 256 k-points, spin-polarised, 14 steps) on 16 vCPUs, summing to 14 min.", "r²SCAN single point (12 atoms, 240 k-points, light settings): 36 s on 4 vCPUs (Intel Xeon).", "r²SCAN single point, 107 runs (spin-polarised): from 7 s to 1.9 min (both of those: 12 atoms, 240 k-points, light settings) on 16 vCPUs, summing to 47 min.", "r²SCAN relaxation, with its SCF unconverged (12 atoms, 256 k-points, spin-polarised, 2 steps): 8.3 min on 16 vCPUs (Intel Xeon).", "r²SCAN relaxation (12 atoms, 256 k-points, spin-polarised, 21 steps): 74 min on 16 vCPUs (Intel Xeon).", "r²SCAN single point with band energies (12 atoms, 600 k-points, bands at 261 k-points, spin-polarised): 60 s on 16 vCPUs (Intel Xeon).", "Together these used 41 vCPU-hours."]}}